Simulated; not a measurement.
{"formula": "C11H10N4", "space_group": "P-1", "property": "spin–orbit splittings at the band edges", "method": {"name": "r²SCAN with spin–orbit coupling", "program": "dft", "known_error": "In our tests on 11 semiconductors with no atom heavier than tellurium, r²SCAN's split-off energies were typically 5% under the measured ones (in Carrier and Wei, arXiv:cond-mat/0403409), while its gaps are usually too narrow, and its spin splittings have had only one test against measurement (Sakano et al., arXiv:1205.3005)."}, "notes": ["The bands, and so the gap, were made self-consistent with spin–orbit coupling, with no atom moved.", "The crystal has an inversion, which with time reversal keeps every level twofold, so no band's spins are split.", "Coordinates of k are in the reciprocal axes of the conventional cell.", "The remaining notes are on the crystal's structure and ground state.", "In a crystal of molecules, the gap in r²SCAN+rVV10 was typically 35 to 45% narrower than by G₀W₀ in our tests."], "values": {"r²SCAN_gap_without_the_coupling_eV": 3.02, "r²SCAN_gap_with_the_coupling_eV": 3.02, "valence_top_at": "near k = (0, 0.5, 0.17)", "conduction_bottom_at": "zone-boundary point k = (0.5, 0.5, 0)", "valence_spin_splitting_meV": 0, "valence_spin_splitting_coefficient_α_eV_Å": 0, "conduction_spin_splitting_meV": 0, "conduction_spin_splitting_coefficient_α_eV_Å": 0}, "structure": {"cell": {"a": 6.854, "b": 8.152, "c": 8.419, "alpha": 88.44, "beta": 72.32, "gamma": 86.86}, "sites": [["C", "2i", 0.1202, 0.4263, 0.2773], ["C", "2i", 0.2137, 0.9117, 0.3126], ["C", "2i", 0.2481, 0.091, 0.9765], ["C", "2i", 0.2561, 0.9223, 0.0055], ["C", "2i", 0.2517, 0.1435, 0.8181], ["C", "2i", 0.2569, 0.6743, 0.1178], ["C", "2i", 0.2676, 0.0314, 0.6903], ["C", "2i", 0.2745, 0.8061, 0.8781], ["C", "2i", 0.2769, 0.6472, 0.953], ["C", "2i", 0.281, 0.8635, 0.7181], ["C", "2i", 0.2984, 0.4201, 0.4403], ["H", "2i", 0.0137, 0.4038, 0.2094], ["H", "2i", 0.1115, 0.8382, 0.4096], ["H", "2i", 0.143, 0.0344, 0.3126], ["H", "2i", 0.2396, 0.1772, 0.0742], ["H", "2i", 0.2439, 0.2742, 0.7917], ["H", "2i", 0.2701, 0.0783, 0.5681], ["H", "2i", 0.2989, 0.5286, 0.8945], ["H", "2i", 0.2945, 0.7782, 0.6181], ["H", "2i", 0.3604, 0.9196, 0.3369], ["H", "2i", 0.3655, 0.3814, 0.5368], ["N", "2i", 0.1537, 0.337, 0.4003], ["N", "2i", 0.2401, 0.5567, 0.2445], ["N", "2i", 0.2438, 0.8385, 0.1516], ["N", "2i", 0.3566, 0.554, 0.3501]], "relaxed_in": "r²SCAN+rVV10", "starting_structure": "a measured one from the Crystallography Open Database"}, "ground_state": {"method": "r²SCAN+rVV10", "program": "dft", "energy_above_hull_meV_per_atom": 221, "magnetic_order": "none"}, "notes_on_the_results": {"notes": ["Without the coupling, neither edge is a threefold level that lies clear of the other bands, so no split-off energy is given."]}, "run_times": {"this_property": ["r²SCAN single point, 2 runs (50 atoms): 6 s (24 k-points) and 14 s (90 k-points) on 16 vCPUs (AMD EPYC).", "r²SCAN single point with band energies, 3 runs (50 atoms, 24 k-points): from 10 s (bands at 30 k-points) to 13 s (bands at 107 k-points) on 16 vCPUs (AMD EPYC), summing to 35 s.", "r²SCAN+SOC single point with band energies (50 atoms, 24 k-points, with a search for the band edges over many further k-points): 20 s on 16 vCPUs (AMD EPYC).", "Together these used 20 vCPU-minutes."]}}